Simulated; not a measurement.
{"formula": "Y5Co", "space_group": "C2/m", "property": "magnetic moments under pressure", "method": {"name": "r²SCAN, from cells of slightly less and more volume with the shape and atoms relaxed, at 0 K", "program": "dft", "known_error": "In our tests of r²SCAN on three strongly magnetic metals, the net moment's fall with pressure was within 12% of the measured one in two of them, but three times too small in YFe₂, and in 29 crystals whose d ln m/d ln V was 1 or more, another meta-GGA found no magnetic order in half, and typically differed by a factor of two in the rest."}, "notes": ["The remaining notes are on the crystal's structure and ground state.", "r²SCAN puts the magnetic metals Cr, Fe and Co too low in energy beside many of their compounds, so one that has been made can seem unstable, most of all where that element is among its competing phases.", "r²SCAN can give a metal moments that are too large, or that the real one lacks, and can choose the wrong order."], "caution": "Some of these results are doubtful; see the notes after them.", "structure": {"cell": {"a": 12.271, "b": 3.577, "c": 8.514, "beta": 112.08}, "sites": [["Y", "2a", 0, 0, 0], ["Y", "4i", 0.3353, 0, 0.2175], ["Y", "4i", 0.3705, 0, 0.6311], ["Co", "2c", 0, 0, 0.5]], "relaxed_in": "r²SCAN", "starting_structure": "a calculated one from the Alexandria database"}, "values": {"log_moment_slope_with_log_volume": null, "hydrostatic_bulk_modulus_GPa": 42.5}, "ground_state": {"method": "r²SCAN", "program": "dft", "energy_above_hull_meV_per_atom": 44, "magnetic_order": "antiferromagnetic"}, "notes_on_the_results": {"notes": ["With 2% less and more volume (steps of 0.02 in ln V), and the shape and atoms relaxed, in the same magnetic order, the pressure changes by +0.86 and −0.84 GPa, which is a bulk modulus of 42.5 GPa. Each 1% of volume changes a by 0.33%, b by 0.21% and c by 0.49%, and the angles too.", "The integral of the spin density's size, which is 0.67 μB per atom, changes by +1.02% when squeezed and by −0.07% when stretched. Those make no single slope, as where the spin state changes. The squeezed side alone gives a d ln m/d ln V of −0.51 and the stretched side −0.03, and neither counts as a result."]}, "run_times": {"this_property": ["r²SCAN relaxation in a fixed cell, 9 runs (12 atoms, 300 k-points, spin-polarised): from 56 s (2 steps) to 5.5 min (4 steps) on 16 vCPUs, summing to 19 min."]}}